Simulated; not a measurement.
{"formula": "Cu3NbSe4", "space_group": "P-43m", "property": "relaxed structure and ground state", "method": {"name": "B3LYP", "program": "dft", "in_general": "The crystal is relaxed with density functional theory in a plane-wave PAW code, using B3LYP, a hybrid functional that was fitted to molecules, with a fifth of exact exchange, with spin. DFT starts from a learned potential's guess (PET-MAD or PET-OMat) where that lies near the starting structure, and from the starting structure too where the guess goes far. A few collinear magnetic orders are tried wherever a moment survives, and the relaxation keeps the starting symmetry unless such an order lowers it. All this is at 0 K, for perfectly ordered crystals, without zero-point energy, spin–orbit coupling, a Hubbard U or long-range dispersion forces. Here r²SCAN relaxes each crystal first and searches its magnetic orders. B3LYP then relaxes it again on a coarser k-mesh, and its energy is corrected to the usual mesh by the change that r²SCAN shows between the two. In HSE06, where we tested it, that leaves an error of about 2 meV per atom in an insulator, and up to 20 in a metal. Where both functionals give a crystal no moments and a gap of over 0.15 eV, and r²SCAN shows that the coarser mesh displaces its structure, that is corrected in the same way."}, "values": {"volume_Å3_per_atom": 25.33, "density_g_per_cm3": 4.91, "formation_energy_eV_per_atom": -0.712, "band_gap_eV": 2.66, "least_direct_gap_eV": 3.13, "magnetic_order": "none"}, "structure": {"cell": {"a": 5.874}, "sites": [["Cu", "3c", 0, 0.5, 0.5], ["Nb", "1b", 0.5, 0.5, 0.5], ["Se", "4e", 0.2594, 0.2594, 0.2594]], "relaxed_in": "B3LYP", "starting_structure": "a calculated one from the Materials Project", "before_relaxation": {"space_group": "P-43m", "cell": {"a": 5.665}, "sites": [["Cu", "3c", 0, 0.5, 0.5], ["Nb", "1b", 0.5, 0.5, 0.5], ["Se", "4e", 0.2499, 0.2499, 0.2499]]}}, "notes_on_the_results": {"notes": ["Relaxed Cu₃NbSe₄: space group P-43m, 8 atoms in the primitive cell, 25.33 Å³ per atom, 4.91 g/cm³", "Neighbours: Cu has 4 Se at 2.51 Å and 2 Nb at 2.94 Å [CuSe₄ tetrahedron, angles 105 to 112°]. Nb has 4 Se at 2.45 Å and 6 Cu at 2.94 Å [NbSe₄ tetrahedron]. Se has 1 Nb at 2.45 Å and 3 Cu at 2.51 Å.", "Formation energy: −0.712 eV per atom, from fcc Cu (space group Fm-3m), bcc Nb (space group Im-3m) and trigonal Se (space group P3_121).", "Magnetism: no moments.", "r²SCAN had relaxed the crystal to 22.70 Å³ per atom.", "Band gap (B3LYP): 2.66 eV, indirect, from R to X. The least direct gap is 3.13 eV, at a point near k = (0.5, 0.5, 0.23). On this structure r²SCAN's gap is 1.55 eV, and its least direct gap is 1.99 eV. Here k is in the reciprocal axes of the conventional cell."]}, "run_times": {"this_calculation": ["r²SCAN single point, 4 runs (8 atoms): from 7 s (32 k-points) to 18 s (54 k-points, spin-polarised) on 4 vCPUs, summing to 44 s.", "r²SCAN relaxation (8 atoms, 54 k-points, 4 steps): 12 s on 4 vCPUs (Intel Xeon Platinum 8259CL).", "B3LYP relaxation (8 atoms, 32 k-points, 5 steps): 29 s on 16 vCPUs (AMD EPYC).", "r²SCAN single point with band energies, 2 runs (8 atoms, 54 k-points): 7 s (bands at 13 k-points) and 9 s (bands at 19 k-points) on 4 vCPUs (AMD EPYC).", "B3LYP single point with band energies (8 atoms, 54 k-points, bands at 2 k-points): 18 s on 16 vCPUs (AMD EPYC).", "Together these used 17 vCPU-minutes."]}}